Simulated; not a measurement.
{"formula": "Ga4SnSb2Te", "space_group": "I-42m", "property": "second-order optical susceptibility", "method": {"name": "r²SCAN perturbation theory to third order, for the electrons at low frequency with the ions held, on the structure from r²SCAN+rVV10", "program": "The DFT code, with our own scripts for the figures over directions", "known_error": "The error of these figures isn't known, since our tests against measurement counted no such run."}, "notes": ["The response has local fields but no excitons, and keeps r²SCAN's own gap, which is about 0.5 eV on its k-mesh, though a mesh can miss the band edges.", "A direction in square brackets is a lattice vector's.", "If spin–orbit coupling, which this response leaves out, makes the real gap narrower than r²SCAN's is without it, the electrons' response is probably larger, and if it closes or inverts the gap these values don't hold.", "The remaining notes are on the crystal's structure and ground state.", "The ground state's two gaps alone don't show whether spin–orbit coupling has inverted the bands.", "Without spin–orbit coupling, a narrow gap in r²SCAN+rVV10 of a compound of Sb, Te, Hg or Tl can be too wide as well as too narrow.", "With spin–orbit coupling a gap in r²SCAN+rVV10 is usually too narrow, unless the bands are inverted, so it needn't be nearer the real one than the gap without."], "caution": "Some of these results are doubtful; see the notes after them.", "structure": {"cell": {"a": 6.131, "c": 12.32}, "sites": [["Ga", "8i", 0.2408, 0.2408, 0.1265], ["Sn", "2a", 0, 0, 0], ["Sb", "4d", 0, 0.5, 0.25], ["Te", "2b", 0, 0, 0.5]], "relaxed_in": "r²SCAN+rVV10", "starting_structure": "a calculated one from the Alexandria database"}, "values": {"powder_d_pm_per_V": null, "largest_d_with_pump_and_harmonic_polarised_alike_pm_per_V": null}, "ground_state": {"method": "r²SCAN+rVV10", "program": "dft", "energy_above_hull_meV_per_atom": 21, "magnetic_order": "none"}, "notes_on_the_results": {"notes": ["This run failed a check, so its figures are only in these notes, as calculated, and aren't given as values. In r²SCAN+rVV10 the least direct gap is only 0.46 eV, under our limit of 0.7 eV, below which a response of third order depends strongly on the gap, and may not be converged.", "d = χ⁽²⁾/2 in pm/V, with x, y and z along a, b and c: d₁₄ = −428, and symmetry gives the rest.", "Kurtz and Perry's root mean square over orientations, as for a powder, is 362 pm/V. With the pump and its harmonic polarised alike, d reaches 494 pm/V, along [221].", "The electrons' refractive index at low frequency is 3.949 for light polarised across c and 3.977 along it. Miller's ratio, the powder's d over the cube of the mean susceptibility of 14.7, is 0.115 pm/V. The run bounds its own numerical error at 0.55 pm/V in an entry of d."]}, "run_times": {"this_property": ["r²SCAN DFPT Raman tensors and χ⁽²⁾ with their ground state (8 atoms, 4×4×4 k-mesh, 7×7×7 k-mesh for the density and further k-points of its own for the field's response): 44 min on 16 vCPUs (AMD EPYC)."]}}